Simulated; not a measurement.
{"formula": "Pd3SnSb2", "space_group": "P2_1/m", "property": "Mössbauer parameters", "of": {"nucleus": "121Sb"}, "method": {"name": "r²SCAN", "program": "dft", "known_error": "In our tests its isomer shifts missed 16 measured ones by 0.5 mm/s on average, and its quadrupole couplings missed 83 measured ones of various elements, three of them Sb's, by 10% in the median."}, "notes": ["The parameters are for atoms at rest. Velocities are for the γ ray of 37.13 keV. The coupling is eQVzz, for the ground level's tabulated quadrupole moment Q of −543 mb (Stone, IAEA, INDC(NDS)-0833, 2021). A site's number counts its element's sites in the structure's order.", "The isomer shift is against InSb, from the density at the nucleus by a straight line that is fitted to the measured shifts of 16 sites. In our tests that line put InSb itself at +0.47 mm/s, and not at zero. How well it ranks similar crystals hasn't been tested.", "Spin–orbit coupling is left out, which can move the gradients at and beside Sn and Sb. In our tests it moved some heavy elements' by next to nothing, and Bi's in Bi₂Se₃ by over half."], "values": {"sites": {"Sb1": {"isomer_shift_mm_per_s": -1.16, "quadrupole_coupling_mm_per_s": -5.02, "Vzz_1e21_V_per_m2": 11.4, "asymmetry": 0.49, "Vzz_axis": "at 71° to its shortest bond (to Pd)"}, "Sb2": {"isomer_shift_mm_per_s": -0.24, "quadrupole_coupling_mm_per_s": -5.36, "Vzz_1e21_V_per_m2": 12.2, "asymmetry": 0.07, "Vzz_axis": "at 88° to its shortest bond (to Pd)"}}, "mean_isomer_shift_mm_per_s": -0.7}, "structure": {"cell": {"a": 7.506, "b": 4.148, "c": 7.923, "beta": 98.07}, "sites": [["Pd", "2e", 0.1095, 0.25, 0.0966], ["Pd", "2e", 0.2258, 0.25, 0.4554], ["Pd", "2e", 0.3277, 0.25, 0.8148], ["Sn", "2e", 0.5755, 0.25, 0.3747], ["Sb", "2e", 0.6747, 0.25, 0.9624], ["Sb", "2e", 0.9755, 0.25, 0.6959]], "relaxed_in": "r²SCAN", "starting_structure": "a calculated one from the Alexandria database"}, "ground_state": {"method": "r²SCAN", "program": "dft", "energy_above_hull_meV_per_atom": 80, "magnetic_order": "none"}, "notes_on_the_results": {"notes": ["By Löwdin's projections, Sb1's valence shell holds 1.70 s and 3.22 p electrons, of which the p orbital along the axis of Vzz holds 0.99 electrons, and the two across it 1.12 each on average; Sb2's valence shell holds 1.67 s and 3.33 p electrons, of which the p orbital along the axis of Vzz holds 1.05 electrons, and the two across it 1.14 each on average. These counts move charge from anions to cations, so they compare only between sites with like neighbours, and to about 0.03 electron. In our tests an imbalance of under 0.2 electron followed the gradient poorly. In a few test crystals an s electron was worth about −19 mm/s of shift, and a p electron +1."]}, "run_times": {"this_property": ["r²SCAN single point with electric field gradients, 2 runs (12 atoms): 23 s (792 k-points) and 26 s (360 k-points) on 16 vCPUs.", "r²SCAN single point (12 atoms, 360 k-points): 14 s on 16 vCPUs (AMD EPYC).", "Together these used 17 vCPU-minutes."]}}